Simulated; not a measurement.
{"formula": "HgBeS2", "space_group": "Pna2_1", "property": "relaxed structure and formation energy", "method": {"name": "r²SCAN", "program": "dft", "known_error": "On compounds other than oxides and halides in our tests, it missed measured formation enthalpies by 0.06 eV per atom and volumes by 1.6% on average. Its competing phases and elements may have used one too. Put on one zero, their energies agreed within 0.13 meV per atom in nine of ten, but about one magnetic run in fifty ended in another state."}, "notes": ["A learned potential took the relaxation's first steps, and DFT finished it. No distortion of lower symmetry was looked for, except any that an order of spins or orbitals brings, so the crystal may be unstable against one.", "The values with spin–orbit coupling rest on a further run, with no atom moved. All the others leave it out.", "The hull is built from a list of measured and predicted phases of these elements, in the same method. Most of those were relaxed by a learned potential and then loosely by DFT, which in a few left the potential's cell as it was.", "A label such as S1 counts that element's sites, in the structure's order.", "The formation energy is relative to solid Hg, hcp Be and orthorhombic S₈.", "Our list of phases has no other structure of this formula, so none was compared.", "The gap in r²SCAN is typically 20 to 30% too narrow, by our tests."], "structure": {"cell": {"a": 6.446, "b": 7.65, "c": 6.249}, "sites": [["Hg", "4a", 0.0867, 0.1249, 0], ["Be", "4a", 0.0701, 0.6254, 0.0065], ["S", "4a", 0.0507, 0.5936, 0.6683], ["S", "4a", 0.1122, 0.1553, 0.5956]], "relaxed_in": "r²SCAN", "before_relaxation": {"source": "a calculated one from the Alexandria database", "space_group": "Pna2_1", "cell": {"a": 6.499, "b": 7.7, "c": 6.285}, "sites": [["Hg", "4a", 0.0876, 0.1247, 0], ["Be", "4a", 0.0691, 0.6256, 0.0058], ["S", "4a", 0.0498, 0.5923, 0.6685], ["S", "4a", 0.1141, 0.1564, 0.5935]]}}, "values": {"formation_energy_eV_per_atom": -0.687, "energy_above_hull_meV_per_atom": 44, "cohesive_energy_eV_per_atom": 3.23, "band_gap_eV": 1.97, "gap_is_direct": true, "least_direct_gap_eV": 1.97, "density_g_per_cm3": 5.9, "volume_Å3_per_atom": 19.26, "magnetic_order": "none", "formation_energy_with_spin_orbit_eV_per_atom": -0.695, "band_gap_with_spin_orbit_eV": 1.97, "least_direct_gap_with_spin_orbit_eV": 1.97, "dimensions_of_bonding": 3, "is_polar": true, "nearest_neighbours_Å": {"Be–S": 2.11, "Hg–S": 2.54}, "neighbours": {"Hg": "4 S (1 at 2.54, 1 at 2.56 and 2 at 2.57 Å) [HgS₄ tetrahedron, angles 103 to 116°]", "Be": "4 S (1 at 2.11, 1 at 2.12 and 2 at 2.13 Å) [BeS₄ tetrahedron]", "S1": "2 Be at 2.11 and 2.13 Å (126° apart) and 2 Hg at 2.56 and 2.57 Å", "S2": "2 Be at 2.12 and 2.13 Å (123° apart) and 2 Hg at 2.54 and 2.57 Å"}, "shortest_distances_of_other_pairs_Å": {"Hg–Be": 3.66, "Be–Be": 3.74, "Hg–Hg": 3.75}, "lowest_mixture_of_other_formulas": [{"formula": "BeS", "space_group": "F-43m", "share_of_atoms": 0.5, "formation_energy_eV_per_atom": -1.222, "structure_is_from": "the Materials Project"}, {"formula": "HgS", "space_group": "P3_221", "share_of_atoms": 0.5, "formation_energy_eV_per_atom": -0.24, "structure_is_from": "the Materials Project"}], "energy_above_that_mixture_meV_per_atom": 44}, "notes_on_the_results": {"notes": ["Through its 4 S, Hg shares corners with 4 Hg (Hg–S–Hg 94 to 97°) and 8 Be. Through its 4 S, Be shares corners with 8 Hg and 4 Be (Be–S–Be 123 to 126°).", "No moments survive from a start with parallel spins.", "The band gap is direct, at Γ."]}, "run_times": {"relaxation_and_ground_state": ["The learned potential PET-MAD, first guess at the structure, which DFT may not use (16 atoms): 13 s on 4 vCPUs (AMD EPYC).", "r²SCAN single point, 3 runs (16 atoms): from 10 s (24 k-points) to 25 s (120 k-points) on 4 vCPUs (AMD EPYC), summing to 58 s.", "r²SCAN relaxation (16 atoms, 36 k-points, 4 steps): 20 s on 4 vCPUs (AMD EPYC).", "r²SCAN single point with band energies (16 atoms, 36 k-points, bands at 55 k-points): 10 s on 16 vCPUs (AMD EPYC).", "r²SCAN single point with band energies (16 atoms, 36 k-points, bands at 4 k-points): 13 s on 4 vCPUs (AMD EPYC).", "r²SCAN+SOC single point with band energies (16 atoms, 24 k-points, bands at 11 k-points): 16 s on 16 vCPUs (AMD EPYC).", "Together these used 14 vCPU-minutes."]}}